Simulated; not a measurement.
{"formula": "K2TeCl6", "space_group": "P2_1/c", "property": "spin–orbit splittings at the band edges", "method": {"name": "r²SCAN with spin–orbit coupling", "program": "dft", "known_error": "In our tests on 11 semiconductors with no atom heavier than tellurium, r²SCAN's split-off energies were typically 5% under the measured ones (in Carrier and Wei, arXiv:cond-mat/0403409), while its gaps are usually too narrow, and its spin splittings have had only one test against measurement (Sakano et al., arXiv:1205.3005)."}, "notes": ["The bands, and so the gap, were made self-consistent with spin–orbit coupling, with no atom moved.", "The crystal has an inversion, which with time reversal keeps every level twofold, so no band's spins are split.", "Coordinates of k are in the reciprocal axes of the conventional cell.", "The remaining notes are on the crystal's structure and ground state.", "The gap of a halide in r²SCAN+rVV10 is typically 25 to 35% too narrow, by our tests.", "With spin–orbit coupling a gap in r²SCAN+rVV10 is usually too narrow, so it needn't be nearer the real one than the gap without."], "structure": {"cell": {"a": 6.997, "b": 7.328, "c": 12.099, "beta": 124.46}, "sites": [["K", "4e", 0.2713, 0.0683, 0.7505], ["Te", "2a", 0, 0, 0], ["Cl", "4e", 0.1769, 0.0079, 0.2507], ["Cl", "4e", 0.229, 0.7095, 0.0335], ["Cl", "4e", 0.3353, 0.1957, 0.0387]], "relaxed_in": "r²SCAN+rVV10", "starting_structure": "a calculated one from the Materials Cloud three-dimensional crystals database, as copied in the data set Massive Atomic Diversity"}, "values": {"r²SCAN_gap_without_the_coupling_eV": 2.91, "r²SCAN_gap_with_the_coupling_eV": 2.72, "valence_top_at": "Γ", "conduction_bottom_at": "zone-boundary point k = (0.5, 0, 0)", "valence_spin_splitting_meV": 0, "valence_spin_splitting_coefficient_α_eV_Å": 0, "conduction_spin_splitting_meV": 0, "conduction_spin_splitting_coefficient_α_eV_Å": 0}, "ground_state": {"method": "r²SCAN+rVV10", "program": "dft", "energy_above_hull_meV_per_atom": 0, "magnetic_order": "none"}, "notes_on_the_results": {"notes": ["Without the coupling, neither edge is a threefold level that lies clear of the other bands, so no split-off energy is given."]}, "run_times": {"this_property": ["r²SCAN single point (18 atoms, 24 k-points): 9 s on 4 vCPUs (AMD EPYC).", "r²SCAN single point (18 atoms, 72 k-points): 10 s on 16 vCPUs (AMD EPYC).", "r²SCAN single point with band energies, 2 runs (18 atoms, 24 k-points): 9 s (bands at 21 k-points) and 15 s (bands at 54 k-points) on 16 vCPUs (AMD EPYC).", "r²SCAN single point with band energies (18 atoms, 24 k-points, bands at 10 k-points): 18 s on 4 vCPUs (AMD EPYC).", "r²SCAN+SOC single point with band energies (18 atoms, 24 k-points, with a search for the band edges over many further k-points): 19 s on 16 vCPUs (AMD EPYC).", "Together these used 16 vCPU-minutes."]}}